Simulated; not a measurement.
{"formula": "C2H8N4O3", "space_group": "P2_1/c", "property": "spin–orbit splittings at the band edges", "method": {"name": "r²SCAN with spin–orbit coupling", "program": "dft", "known_error": "In our tests on 11 semiconductors with no atom heavier than tellurium, r²SCAN's split-off energies were typically 5% under the measured ones (in Carrier and Wei, arXiv:cond-mat/0403409), while its gaps are usually too narrow, and its spin splittings have had only one test against measurement (Sakano et al., arXiv:1205.3005)."}, "notes": ["The bands, and so the gap, were made self-consistent with spin–orbit coupling, with no atom moved.", "The crystal has an inversion, which with time reversal keeps every level twofold, so no band's spins are split.", "Coordinates of k are in the reciprocal axes of the conventional cell.", "The remaining notes are on the crystal's structure and ground state.", "In a crystal of molecules, the gap in r²SCAN+rVV10 was typically 35 to 45% narrower than by G₀W₀ in our tests."], "values": {"r²SCAN_gap_without_the_coupling_eV": 5.83, "r²SCAN_gap_with_the_coupling_eV": 5.83, "valence_top_at": "near k = (0, 0.42, 0)", "conduction_bottom_at": "near k = (0.21, 0, 0.33)", "valence_spin_splitting_meV": 0, "valence_spin_splitting_coefficient_α_eV_Å": 0, "conduction_spin_splitting_meV": 0, "conduction_spin_splitting_coefficient_α_eV_Å": 0}, "structure": {"cell": {"a": 8.885, "b": 4.858, "c": 12.971, "beta": 91.72}, "sites": [["C", "4e", 0.1833, -0.0185, 0.2313], ["C", "4e", 0.2406, 0.0238, 0.4825], ["H", "4e", 0.0633, 0.2351, 0.4183], ["H", "4e", 0.0643, 0.7887, 0.8224], ["H", "4e", 0.1265, 0.1532, 0.0417], ["H", "4e", 0.3244, 0.1314, 0.6233], ["H", "4e", 0.3336, 0.6943, 0.4034], ["H", "4e", 0.4124, 0.6557, 0.0679], ["H", "4e", 0.3958, 0.1968, 0.8237], ["H", "4e", 0.4617, 0.508, 0.6687], ["O", "4e", 0.0882, 0.5451, 0.6579], ["O", "4e", 0.3036, 0.1223, 0.2283], ["O", "4e", 0.4553, 0.0793, 0.8716], ["N", "4e", 0.1377, 0.2208, 0.479], ["N", "4e", 0.1494, 0.647, 0.8224], ["N", "4e", 0.2511, 0.6561, 0.9042], ["N", "4e", 0.3371, 0.4976, 0.062]], "relaxed_in": "r²SCAN+rVV10", "starting_structure": "a measured one from the Crystallography Open Database"}, "ground_state": {"method": "r²SCAN+rVV10", "program": "dft", "energy_above_hull_meV_per_atom": 78, "magnetic_order": "none"}, "notes_on_the_results": {"notes": ["Without the coupling, neither edge is a threefold level that lies clear of the other bands, so no split-off energy is given."]}, "run_times": {"this_property": ["r²SCAN single point, 2 runs (68 atoms): 7 s (24 k-points) and 15 s (72 k-points) on 16 vCPUs (Intel Xeon).", "r²SCAN single point with band energies, 3 runs (68 atoms, 24 k-points): from 10 s (bands at 24 k-points) to 22 s (bands at 56 k-points) on 16 vCPUs, summing to 52 s.", "r²SCAN+SOC single point with band energies (68 atoms, 24 k-points, with a search for the band edges over many further k-points): 50 s on 16 vCPUs (AMD EPYC).", "Together these used 33 vCPU-minutes."]}}